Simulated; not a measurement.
{"formula": "La3Y3ScSe8", "space_group": "R-3m", "property": "optical response and colour of a metal", "method": {"name": "r²SCAN+rVV10", "program": "dft", "known_error": "In our tests on 21 metals, its reflectance near 633 nm missed the measured one by 4 percentage points in the median, but by 19 to 28 in copper, TiN and AuAl₂, and in an earlier test by 38 in VN."}, "notes": ["The spectrum is that of independent particles, without local fields or spin–orbit coupling. The free electrons' damping isn't calculated, but taken as 0.1 eV. The transitions between bands are smeared by 0.1 eV, and their lifetimes, which would smooth peaks and dips, are left out.", "A reflectance is a flat surface's at normal incidence, and the colour is that of its mirror reflection in daylight. They and ε are means over polarisations. The film is free-standing and has that mean ε, and the sunlight is AM1.5G. The sphere is far smaller than the wavelength, and a value for a range is a mean over photon energy. The dip is the lowest clear local minimum from 390 to 750 nm, and its place is only rough.", "r²SCAN+rVV10 misplaces the f levels of La, so the transitions from or to them are unreliable.", "The lowest plasmon is taken as the first energy at which ε₁ rises through zero with an ε₂ under 2, or under 5 if that zero is sharp. The strongest peak of energy loss can lie far higher. Over 8 eV ε₁ often grazes zero, so the plasmon can be many eV wide, and another zero could have counted. Its energy hasn't been tested against measurement."], "values": {"unscreened_plasma_energy_of_free_electrons_eV": 3.6, "polarisation_of_plasmon_and_onset": "none, as they are those of the mean ε", "lowest_plasmon_eV": 11.47, "interband_onset_eV": null, "reflectance_percent": {"450 nm": 10, "550 nm": 14, "633 nm": 14, "650 nm": 16}, "permittivity_at_633_nm": {"ε1": 1.1, "ε2": 2.4}, "dip_in_reflectance": {"wavelength_nm": 470, "reflectance_percent": 10}, "interband_ε2": {"0.5 eV": 16, "0.75 eV": 10, "1 eV": 3.9, "1.25 eV": 1.8, "1.5 eV": 1.2, "2 eV": 2.3, "3 eV": 0.94, "5 eV": 7.6}, "colour_CIELAB": {"L*": 44, "a*": 1, "b*": 8, "C*": 8}, "sunlight_absorbed_by_an_opaque_piece_percent": 54, "daylight_through_a_10_nm_film_percent": 77, "width_of_hyperbolic_range_eV": 0.0, "absorption_of_a_small_sphere_in_water_um2_per_um3": {"400 to 700 nm": 14, "700 to 1350 nm": 29}, "mean_interband_ε2_from_800_to_2500_nm": 5.6}, "structure": {"cell": {"a": 8.216, "c": 20.637}, "sites": [["La", "9d", 0.5, 0, 0.5], ["Y", "9e", 0.5, 0, 0], ["Sc", "3a", 0, 0, 0], ["Se", "6c", 0, 0, 0.2563], ["Se", "18h", 0.1637, 0.8363, 0.0759]], "relaxed_in": "r²SCAN+rVV10", "starting_structure": "a calculated one from the Alexandria database"}, "ground_state": {"method": "r²SCAN+rVV10", "program": "dft", "energy_above_hull_meV_per_atom": 22, "magnetic_order": "none"}, "notes_on_the_results": {"notes": ["The mean ε₁ first rises through zero at 1.78 eV, but with an ε₂ of 2.3 that is too damped to count as a plasmon. With such a loss a zero counts only if its width is under a fifth of its energy, and this one's width is 0.71 eV. The lowest zero that is sharp, or has little loss, is the plasmon at 11.47 eV.", "Up to 8 eV, the mean ε₂ of the transitions between bands has local peaks of 2.6 at 2.2 eV, 3.9 at 3.5 eV and 8.9 at 5.4 eV. It is already over 1 at 0.3 eV, the lowest energy that is looked at, so no onset is given. A clear window, in which it stays under 1 just above the plasmon, is looked for only where the plasmon lies under 5 eV.", "At 633 nm, depending on the polarisation, it reflects 15% across c and 13% along c, a contrast of 2 points.", "Between 0.5 and 5 eV, a small sphere of it in water absorbs with its most prominent peak at 1.49 eV, where its cross-section for each volume is 97 μm² per μm³ and ε is −3.7 + 1.5i for the polarisation that absorbs most. The sphere's plasmon needs ε₁ near −3.5 and a small ε₂.", "From 1.75 eV to 1.86 eV, ε₁ is negative for one polarisation and positive for another. But to count as hyperbolic it has to be larger in size than ε₂ in both, and no such range is 0.05 eV wide. Within that stretch it comes nearest at 1.80 eV, where ε is 0.39 + 2.3i across c and −0.39 + 2.3i along c."]}, "run_times": {"this_property": ["r²SCAN+rVV10 single point with independent-particle optics (15 atoms, 196 k-points, 270 bands, k·p interpolation between the k-points): 93 s on 16 vCPUs (AMD EPYC)."]}}